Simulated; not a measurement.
{"formula": "C36H28N2NiO2", "space_group": "P-1", "property": "spin–orbit splittings at the band edges", "method": {"name": "r²SCAN with spin–orbit coupling", "program": "dft", "known_error": "In our tests on 11 semiconductors with no atom heavier than tellurium, r²SCAN's split-off energies were typically 5% under the measured ones (in Carrier and Wei, arXiv:cond-mat/0403409), while its gaps are usually too narrow, and its spin splittings have had only one test against measurement (Sakano et al., arXiv:1205.3005)."}, "notes": ["The bands, and so the gap, were made self-consistent with spin–orbit coupling, with no atom moved.", "The crystal has an inversion, which with time reversal keeps every level twofold, so no band's spins are split.", "Coordinates of k are in the reciprocal axes of the conventional cell."], "caution": "The crystal's structure or ground state is in some doubt; see the notes after the results.", "structure": {"cell": {"a": 7.202, "b": 9.353, "c": 10.409, "alpha": 102.29, "beta": 95.08, "gamma": 106.05}, "sites": [["N", "2i", 0.1386, 0.9413, 0.8645], ["H", "2i", 0.031, 0.3436, 0.1184], ["H", "2i", 0.0568, 0.6209, 0.5741], ["H", "2i", 0.1226, 0.4487, 0.8651], ["H", "2i", 0.2371, 0.3662, 0.3239], ["H", "2i", 0.2619, 0.6729, 0.4073], ["H", "2i", 0.2565, 0.9647, 0.6968], ["H", "2i", 0.3345, 0.7803, 0.2125], ["H", "2i", 0.3261, 0.231, 0.1456], ["H", "2i", 0.3763, 0.1037, 0.5868], ["H", "2i", 0.3484, 0.4945, 0.1096], ["H", "2i", 0.4483, 0.2236, 0.4038], ["H", "2i", 0.4199, 0.3696, 0.8751], ["H", "2i", 0.4802, 0.0277, 0.1346], ["H", "2i", 0.505, 0.4197, 0.7325], ["Ni", "1a", 0, 0, 0], ["C", "2i", -0.0058, 0.2527, 0.5687], ["C", "2i", 0.0396, 0.3205, 0.4623], ["C", "2i", 0.0685, 0.1065, 0.7274], ["C", "2i", 0.0908, 0.8714, 0.2093], ["C", "2i", 0.1155, 0.1719, 0.6165], ["C", "2i", 0.1227, 0.6791, 0.8727], ["C", "2i", 0.1633, 1.004, 0.7637], ["C", "2i", 0.1708, 0.7346, 0.3692], ["C", "2i", 0.2122, 0.7935, 0.2625], ["C", "2i", 0.2024, 0.3124, 0.4048], ["C", "2i", 0.2102, 0.5634, 0.8643], ["C", "2i", 0.2318, 0.8258, 0.8678], ["C", "2i", 0.2788, 0.1629, 0.5534], ["C", "2i", 0.3216, 0.232, 0.4505], ["C", "2i", 0.4086, 0.5916, 0.8539], ["C", "2i", 0.4308, 0.857, 0.8622], ["C", "2i", 0.4824, 0.2591, 0.1435], ["C", "2i", 0.4986, 0.5348, 0.1621], ["O", "2i", 0.1376, 0.9205, 0.1059]], "relaxed_in": "r²SCAN+rVV10", "starting_structure": "a measured one from the Crystallography Open Database"}, "values": {"r²SCAN_gap_without_the_coupling_eV": 1.72, "r²SCAN_gap_with_the_coupling_eV": 1.72, "valence_top_at": "near k = (0.38, −0.54, 0.04)", "conduction_bottom_at": "zone-boundary point k = (0, 0.5, 0)", "valence_spin_splitting_meV": 0, "valence_spin_splitting_coefficient_α_eV_Å": 0, "conduction_spin_splitting_meV": 0, "conduction_spin_splitting_coefficient_α_eV_Å": 0}, "ground_state": {"method": "r²SCAN+rVV10", "program": "dft", "energy_above_hull_meV_per_atom": 166, "magnetic_order": "none"}, "notes_on_the_results": {"notes": ["Without the coupling, neither edge is a threefold level that lies clear of the other bands, so no split-off energy is given.", "The remaining notes are on the crystal's structure and ground state.", "Its volume ends 7% smaller and its cell's b ends 6% shorter than in the measured structure from which it began. The calculation leaves out thermal and zero-point expansion.", "In our tests on crystals of molecules, so narrow a gap in r²SCAN+rVV10 was typically 40 to 50% narrower than HSE06's."]}, "run_times": {"this_property": ["r²SCAN single point, 2 runs (69 atoms): 11 s (16 k-points) and 35 s (60 k-points) on 16 vCPUs (Intel Xeon).", "r²SCAN single point with band energies, 2 runs (69 atoms, 16 k-points): 18 s (bands at 14 k-points) and 66 s (bands at 80 k-points) on 16 vCPUs (Intel Xeon).", "r²SCAN+SOC single point with band energies (69 atoms, 16 k-points, with a search for the band edges over many further k-points): 54 s on 16 vCPUs (Intel Xeon).", "Together these used 49 vCPU-minutes."]}}